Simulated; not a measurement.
{"formula": "Sr2YTaO6", "space_group": "P2_1/c", "property": "surface energy and band edges", "of": {"face": "(1 0 -1)", "termination": "O, with O at 0.19 Å and O at 0.85 Å beneath it as cut"}, "method": {"name": "r²SCAN on a slab, with HSE06 for the band edges that are marked so", "program": "dft", "known_error": "In our tests on ten faces, ionisation energies were on average 0.4 eV off in HSE06 and 0.8 in r²SCAN, and up to 1.1 and 1.7 too low (MgO), and seven faces' affinities 0.3 and 0.4 eV off on average, and up to 0.9 and 1.2; the surface energy is untested."}, "notes": ["The band edges are the crystal's own, and leave out the face's states in the gap.", "The cut breaks 12.4 Sr–O (2.51 to 2.80 Å), 4.1 Ta–O (1.99 Å) and 4.1 Y–O (2.25 Å) bonds per nm², for the two new faces together.", "The slab is bare and stoichiometric. A learned potential (PET-OMat) chose its cut and starting positions, from which r²SCAN relaxed it, with its middle held. A reconstruction may have been missed.", "The values leave out spin–orbit coupling.", "The remaining notes are on the crystal's structure and ground state.", "In a wide-gap oxide of Ti, V, Nb, Ta, Mo or W, the gap in r²SCAN is typically 0 to 15% below the measured edge of absorption, by our tests."], "structure": {"cell": {"a": 5.808, "b": 5.883, "c": 10.069, "beta": 125.03}, "sites": [["Sr", "4e", 0.258, 0.0362, 0.7497], ["Y", "2a", 0, 0, 0], ["Ta", "2d", 0.5, 0, 0.5], ["O", "4e", 0.1848, 0.0237, 0.2655], ["O", "4e", 0.2678, 0.6973, 0.041], ["O", "4e", 0.3502, 0.226, 0.0447]], "relaxed_in": "r²SCAN", "starting_structure": "a measured one from the Crystallography Open Database", "slab": {"atoms": 60, "thickness_A": 17.4, "surface_cell": {"a": 5.88, "b": 8.25, "gamma": 90.0}}}, "values": {"surface_energy_J_per_m2": 1.26, "ionisation_energy_eV": 6.16, "electron_affinity_eV": 1.73, "ionisation_energy_hse06_eV": 6.89, "electron_affinity_hse06_eV": 1.4, "gap_at_face_eV": 3.94, "filled_surface_states_above_valence_top_eV": 0.49, "tensile_surface_stress_averaged_over_directions_N_per_m": 1.6, "outer_atoms_move_out_from_slab_middle_A": {"O": -0.36}}, "ground_state": {"method": "r²SCAN", "program": "dft", "energy_above_hull_meV_per_atom": 0, "magnetic_order": "none"}, "run_times": {"this_property": ["The learned potential PET-OMat, first guess at the structure, which DFT may not use (20 atoms): 11 s on 4 vCPUs (AMD EPYC).", "The learned potential PET-OMat, screening and relaxations of candidate slabs, 3 runs (at most 128 atoms): from 98 s (1 face) to 13 min (14 faces) on 16 vCPUs, summing to 16 min.", "r²SCAN single point, 8 runs (cell with vacuum): from 20 s (40 atoms, 9 k-points) to 47 s (60 atoms, 16 k-points) on 16 vCPUs, summing to 4.6 min.", "r²SCAN single point, 5 runs: from 10 s (20 atoms, 60 k-points) to 47 s (40 atoms, 6 k-points, cell with vacuum) on 4 vCPUs, summing to 2.5 min.", "r²SCAN relaxation in a fixed cell (40 atoms, 9 k-points, cell with vacuum, 7 steps): 63 s on 4 vCPUs (Intel Xeon 6975P-C).", "r²SCAN relaxation in a fixed cell, 5 runs (cell with vacuum): from 26 s (40 atoms, 6 k-points, 6 steps) to 66 s (60 atoms, 9 k-points, 9 steps) on 16 vCPUs (AMD EPYC), summing to 3.6 min.", "r²SCAN single point with band energies, 3 runs (60 atoms, cell with vacuum): from 78 s (12 k-points, bands at 22 k-points) to 2.1 min (12 k-points, bands at 29 k-points) on 16 vCPUs (AMD EPYC), summing to 5.3 min.", "r²SCAN single point with band energies, 2 runs (20 atoms, 24 k-points, bands at 1 k-point): 10 s each on 4 vCPUs (AMD EPYC).", "HSE06 single point with band energies (20 atoms, 24 k-points, bands at 4 k-points): 26 s on 16 vCPUs (AMD EPYC).", "HSE06 single point, 3 runs (40 atoms, cell with vacuum): from 11 min (6 k-points) to 12 min (9 k-points) on 16 vCPUs (AMD EPYC), summing to 34 min.", "Together these used 17 vCPU-hours.", "These runs were for 3 cuts of its faces together."]}}